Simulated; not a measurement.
{"formula": "NdCuS2", "space_group": "P2_1/c", "property": "elastic stiffness", "method": {"name": "r²SCAN, from the stresses under strains of about 1% with the atoms relaxed, at 0 K", "program": "our DFT code", "known_error": "In our tests of r²SCAN on semiconductors and insulators without moments, the bulk modulus was typically 6% from the measured one (167 crystals), and the shear modulus 4%, mostly too high (57)."}, "notes": ["The constants are the independent ones, in Voigt's notation, with x along a and y in the plane of a and b.", "The first three moduli are a polycrystal's, as Hill's means of Reuss's and Voigt's bounds, and they give the sound speeds and the Debye temperature. The hydrostatic bulk modulus is a single crystal's, in the limit of zero pressure. The minimum conductivity is Cahill's estimate of what vibrations alone would carry in the same solid fully disordered, at high temperature, and isn't the crystal's.", "An elastically stable crystal can still have unstable vibrations.", "With 4f held in the core, any softening from those electrons' order or their response to a strain is left out. In our tests on 19 such crystals of trivalent lanthanides, eight of them elements, the bulk modulus was typically 4% from the measured one.", "The remaining notes are on the crystal's structure and ground state.", "Nd is calculated as trivalent, with its 4f electrons held in the core, so their moment and levels are left out. Its PAW file is pslibrary's, regenerated with an added f projector that was set by agreement with VASP.", "r²SCAN puts Cu's and Ag's filled d levels too high, so such a compound's gap is typically 0.6 to 1.1 eV too narrow, and can close."], "caution": "The crystal's structure or ground state is in some doubt; see the notes after the results.", "structure": {"cell": {"a": 6.522, "b": 7.19, "c": 6.863, "beta": 97.74}, "sites": [["Nd", "4e", 0.191, 0.0514, 0.3013], ["Cu", "4e", 0.4232, 0.6594, 0.4465], ["S", "4e", 0.0861, 0.7256, 0.4983], ["S", "4e", 0.4128, 0.1154, 0.7239]], "relaxed_in": "r²SCAN", "starting_structure": "a measured one from the Crystallography Open Database"}, "values": {"bulk_modulus_GPa": 80.6, "shear_modulus_GPa": 42.2, "young_modulus_GPa": 108, "poisson_ratio": 0.28, "elastically_stable": true, "elastic_constants_GPa": {"C11": 110, "C12": 57.7, "C13": 55.6, "C22": 164, "C23": 52.2, "C33": 129, "C44": 46.1, "C55": 37.9, "C66": 53.7, "C15": 4.0, "C25": -1.9, "C35": -5.3, "C46": -5.0}, "density_g_per_cm3": 5.66, "hydrostatic_bulk_modulus_GPa": 79.7, "bulk_modulus_bounds_GPa": [79.7, 81.5], "shear_modulus_bounds_GPa": [41.0, 43.3], "universal_anisotropy_index": 0.31, "bulk_over_shear_modulus": 1.91, "young_moduli_along_x_y_z_GPa": [76.2, 128, 95.7], "linear_compressibilities_along_x_y_z_per_TPa": [5.45, 2.83, 4.26], "longitudinal_sound_speed_km_per_s": 4.92, "transverse_sound_speed_km_per_s": 2.73, "mean_sound_speed_km_per_s": 3.04, "debye_temperature_K": 334, "minimum_lattice_thermal_conductivity_W_per_m_K": 0.79}, "ground_state": {"method": "r²SCAN", "program": "our DFT code", "energy_above_hull_meV_per_atom": 0, "magnetic_order_without_4f_moments": "none"}, "notes_on_the_results": {"notes": ["The remaining notes are on the crystal's structure and ground state.", "Learned potentials relaxed some other structures of this formula and put them higher, and DFT didn't calculate them, so one may still be lower."]}, "run_times": {"this_property": ["Our DFT code, r²SCAN relaxation in a fixed cell for the elastic constants, 7 runs (16 atoms, 60 k-points): from 18 s (2 steps) to 1.7 min (5 steps) on 4 vCPUs, summing to 7.8 min.", "Our DFT code, r²SCAN relaxation in a fixed cell for the elastic constants, 2 runs (16 atoms, 60 k-points): 13 s (4 steps) and 16 s (5 steps) on 16 vCPUs (AMD EPYC).", "Together these used 39 vCPU-minutes."]}}